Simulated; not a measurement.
{"formula": "NiAuBi3", "space_group": "P2_1/m", "property": "optical response and colour of a metal", "method": {"name": "r²SCAN+rVV10", "program": "dft", "known_error": "In our tests on 21 metals, its reflectance near 633 nm missed the measured one by 4 percentage points in the median, but by 19 to 28 in copper, TiN and AuAl₂, and in an earlier test by 38 in VN."}, "notes": ["The spectrum is that of independent particles, without local fields or spin–orbit coupling. The free electrons' damping isn't calculated, but taken as 0.1 eV. The transitions between bands are smeared by 0.1 eV, and their lifetimes, which would smooth peaks and dips, are left out.", "A reflectance is a flat surface's at normal incidence, and the colour is that of its mirror reflection in daylight. They and ε are means over polarisations. The film is free-standing and has that mean ε, and the sunlight is AM1.5G. The sphere is far smaller than the wavelength, and a value for a range is a mean over photon energy.", "r²SCAN+rVV10 puts the filled d bands of Au too high, so any transitions from them begin too low, in a true metal by some tenths of an eV.", "The lowest plasmon is taken as the first energy at which ε₁ rises through zero with an ε₂ under 2, or under 5 if that zero is sharp. The strongest peak of energy loss can lie far higher. Over 8 eV ε₁ often grazes zero, so the plasmon can be many eV wide, and another zero could have counted. Its energy hasn't been tested against measurement."], "values": {"unscreened_plasma_energy_of_free_electrons_eV": 4.42, "least_unscreened_plasma_energy_over_polarisations_eV": 3.89, "polarisation_of_plasmon_and_onset": "in the direction in which the crystal conducts best", "lowest_plasmon_eV": 13.53, "interband_onset_eV": null, "reflectance_percent": {"450 nm": 60, "550 nm": 62, "633 nm": 63, "650 nm": 63}, "permittivity_at_633_nm": {"ε1": -5.6, "ε2": 28}, "interband_ε2": {"0.5 eV": 53, "0.75 eV": 52, "1 eV": 52, "1.25 eV": 40, "1.5 eV": 38, "2 eV": 27, "3 eV": 17, "5 eV": 6.7}, "plasmonic_quality_−ε1/ε2_at_633_nm": 0.2, "colour_CIELAB": {"L*": 83, "a*": 0, "b*": 2, "C*": 2}, "sunlight_absorbed_by_an_opaque_piece_percent": 35, "daylight_through_a_10_nm_film_percent": 17, "width_of_hyperbolic_range_eV": 0.0, "absorption_of_a_small_sphere_in_water_um2_per_um3": {"400 to 700 nm": 12, "700 to 1350 nm": 3.7}, "mean_interband_ε2_from_800_to_2500_nm": 47}, "structure": {"cell": {"a": 7.746, "b": 4.021, "c": 7.911, "beta": 98.03}, "sites": [["Ni", "2e", 0.073, 0.25, 0.0843], ["Au", "2e", 0.3936, 0.25, 0.7132], ["Bi", "2e", 0.0184, 0.25, 0.715], ["Bi", "2e", 0.3481, 0.25, 0.3381], ["Bi", "2e", 0.7194, 0.25, 0.0208]], "relaxed_in": "r²SCAN+rVV10", "starting_structure": "a calculated one from the Alexandria database"}, "ground_state": {"method": "r²SCAN+rVV10", "program": "dft", "energy_above_hull_meV_per_atom": 14, "magnetic_order": "none"}, "notes_on_the_results": {"notes": ["The free electrons' plasma energy is 4.42 eV (5.1 along b, 4.2 at 27° from c and 3.9 at 19° from a). The plasmon is given for light polarised in the direction in which the crystal conducts best. With the transitions between bands, the lowest plasmon lies at 13.53 eV, where that polarisation's ε₁ rises through zero and ε₂, with the free electrons' part, is 1.1.", "For light polarised in the direction in which the crystal conducts best, the ε₂ of the transitions between bands is already over 1 at 0.3 eV, the lowest energy that is looked at, so no onset is given. A clear window, in which it stays under 1 just above the plasmon, is looked for only where the plasmon lies under 5 eV.", "At 633 nm, depending on the polarisation, the reflectance runs from 60 to 66%, a contrast of 7 points by the unrounded values.", "The absorption of a small sphere of it in water has no strong, clear peak between 0.5 and 5 eV, but rises to 75 μm² per μm³ by 5 eV. The sphere's plasmon needs ε₁ near −3.5 and a small ε₂.", "From 0.54 eV to 1.47 eV, ε₁ is negative for one polarisation and positive for another. But to count as hyperbolic it has to be larger in size than ε₂ in both, and no such range is 0.05 eV wide. Within that stretch it comes nearest at 0.69 eV, where ε is −9.4 + 49i along b and 11 + 65i nearly perpendicular to the bc plane."]}, "run_times": {"this_property": ["r²SCAN+rVV10 single point with independent-particle optics (10 atoms, 252 k-points, 162 bands, k·p interpolation between the k-points): 74 s on 16 vCPUs (AMD EPYC)."]}}